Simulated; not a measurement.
{"material": "amorphous Si₈₄Ba₆Al₅B₅ oxynitride with 80% N", "nominal_atomic_percent": {"Al": 2.13, "B": 2.13, "Ba": 2.55, "N": 45.96, "O": 11.49, "Si": 35.74}, "how_its_cells_were_made": "The learned potential PET-MAD-S 1.6 cooled 6 melts of about 101 atoms (starting temperature 4000 to 4400 K) at 110 to 120 K/ps, with its pressure corrected to DFT's, to 45% of their starting temperature, and then to 300 K in a few ps. VASP, in r²SCAN+rVV10 without spin, then relaxed each glass's atoms and volume at 0 K. Springs kept the hot anions from pairing. So fast a quench leaves more disorder than a real glass has, and the composition may really crystallise or unmix.", "cell": "Number 2 of 6. One cell's values scatter about the glass's.", "atoms_in_the_cell": {"Al": 2, "B": 2, "Ba": 2, "N": 46, "O": 11, "Si": 36}, "structure": {"method": "A learned potential's quench, last relaxed in r²SCAN+rVV10 by our DFT code.", "cubic_cell_side_angstrom": 10.588, "positions_angstrom": {"Al": [[3.51, 3.94, 3.3], [2.18, 2.19, 0.62]], "B": [[1.21, 9.02, 7.91], [1.65, 5.11, 1.07]], "Ba": [[10.0, 4.4, 2.82], [5.86, 1.6, 6.09]], "N": [[9.28, 1.77, 0.97], [9.34, 3.92, 9.83], [2.21, 1.6, 9.45], [4.81, 5.16, 7.72], [2.17, 8.94, 6.85], [6.46, 6.58, 1.47], [0.56, 5.96, 0.38], [9.64, 8.8, 4.98], [0.91, 7.04, 3.97], [4.87, 2.51, 8.86], [3.49, 1.94, 2.9], [5.22, 4.23, 2.81], [7.01, 1.62, 2.9], [7.22, 1.89, 10.28], [9.75, 1.44, 8.69], [6.44, 7.43, 9.11], [2.35, 5.31, 2.31], [1.74, 7.99, 1.21], [0.63, 5.04, 8.33], [9.99, 10.18, 2.71], [7.09, 3.81, 4.95], [7.4, 9.36, 2.08], [7.1, 6.39, 6.76], [0.84, 4.72, 5.62], [2.94, 6.37, 6.1], [8.88, 4.23, 7.02], [0.81, 10.51, 7.68], [5.13, 10.23, 3.2], [9.0, 5.88, 4.78], [1.56, 3.85, 0.37], [1.23, 1.36, 1.93], [9.41, 0.54, 5.7], [3.38, 3.8, 5.21], [8.84, 7.43, 2.74], [9.04, 6.52, 8.62], [4.48, 8.12, 10.53], [3.32, 1.11, 6.84], [0.88, 8.01, 8.92], [3.63, 7.86, 2.72], [9.6, 8.52, 0.36], [7.99, 9.1, 7.35], [4.66, 8.02, 7.61], [0.62, 2.53, 6.67], [5.23, 5.08, 10.53], [1.48, 0.18, 4.68], [7.46, 3.85, 1.83]], "O": [[4.09, 8.79, 5.2], [7.19, 10.16, 4.83], [4.97, 1.39, 0.78], [6.11, 7.76, 3.86], [0.44, 0.01, 10.56], [1.28, 2.76, 4.03], [0.3, 7.03, 6.58], [5.49, 10.39, 9.18], [7.0, 4.32, 8.81], [2.82, 3.69, 7.67], [3.33, 10.22, 1.27]], "Si": [[6.65, 3.43, 3.4], [6.06, 4.88, 1.49], [2.09, 7.01, 2.66], [0.74, 0.78, 9.2], [8.52, 4.82, 8.59], [5.67, 6.62, 7.6], [1.73, 3.28, 5.5], [6.83, 10.49, 3.24], [9.09, 8.9, 1.85], [7.65, 2.18, 1.4], [7.15, 7.67, 2.59], [8.9, 2.24, 9.91], [7.9, 7.55, 7.89], [0.44, 7.73, 0.11], [3.22, 2.16, 8.17], [4.3, 0.66, 2.1], [10.57, 4.13, 6.97], [4.72, 8.62, 3.74], [1.3, 6.33, 5.49], [2.15, 0.02, 6.36], [10.46, 0.61, 1.4], [1.93, 1.38, 3.42], [3.53, 4.79, 6.63], [5.66, 1.32, 9.89], [0.36, 4.58, 9.95], [9.67, 7.26, 4.21], [5.2, 8.77, 9.08], [10.39, 10.23, 4.41], [10.21, 1.18, 7.03], [8.44, 9.65, 5.86], [3.46, 7.97, 6.44], [7.93, 5.09, 5.75], [5.65, 6.8, 0.01], [3.32, 8.6, 1.17], [0.11, 6.68, 8.14], [5.4, 4.19, 9.04]]}}, "density": {"method": "The volume that VASP's r²SCAN+rVV10 gave after the learned potential's quench.", "known_error": "It was 4% from the measured density (root mean square) in 45 oxide glasses and dense films.", "g_per_cm3": 3.05}, "thermal_conductivity": {"method": "Calculated by the harmonic theory of Allen and Feldman, in r²SCAN+rVV10 without spin, by our plane-wave PAW DFT code. That relaxed the cell's atoms again at its volume, to 0.003 eV/Å, and found its force constants by perturbation theory, at 500 eV and Γ. They were interpolated to 4×4×4 wavevectors, with the long-ranged forces of the Born charges. A mode's diffusivity sums its couplings to the others by the heat flux, and we gave that sum's delta function a Gaussian's standard deviation of 1.8 meV, which is four spacings of the lower half of the modes. The modes have Bose–Einstein statistics, and the structure is frozen at every temperature. Anharmonicity, the long free paths of sound waves, any electrons' heat and a film's interfaces are left out.", "known_error": "It usually reads low, and it failed its check on films. For about 55 bulk oxide glasses at room temperature, it gave a median 0.8 of the measured value, and 0.65 to 1.1 for eight in ten. About a quarter of those were measured as diffusivities, which we multiplied by our own heat capacities. For 19 oxide and nitride films the median was 0.8 too, but that range was 0.5 to 1.6, and it predicted the changes between one laboratory's films no better than assuming none. In–Zn and In–Ga–Zn oxides read 0.45 to 0.75, and no oxide of Hf or Zr could be checked. Other temperatures are nearly unchecked, and the cold values can be much lower still, as Si₃N₄'s was at 100 K.", "cautions": ["Some of these results are doubtful; see the notes after them."], "at_300_k_w_per_m_k": 1.18, "along_x_y_and_z_at_300_k_w_per_m_k": [1.08, 1.18, 1.29], "by_temperature_w_per_m_k": {"100 K": 0.441, "150 K": 0.709, "200 K": 0.913, "250 K": 1.07, "300 K": 1.18, "400 K": 1.34, "500 K": 1.44, "600 K": 1.5}, "notes_on_the_results": {"cautions": ["In this cell, some interpolated modes away from Γ are imaginary, and are left out."]}}, "dielectric_response": {"method": "Perturbation theory in r²SCAN+rVV10 by our DFT code, on a shifted 2×2×2 mesh, with the ions' part from the harmonic modes at Γ. One soft mode can dominate that part in a cell.", "known_error": "These weren't themselves checked against measurements. In 356 oxide cells both constants were a median 2% above those of a method in VASP, whose static constant erred by about 25% against measured oxides. That one was 1.6 to 1.8 times too high for five of nine films with much La or Zr, and only 0.4 to 0.6 of the four highest measured constants, those of Nb₂O₅, SrTa₂O₆, LaLuO₃ and a bismuth borate.", "electronic_dielectric_constant": 3.7, "static_dielectric_constant": 8.95, "mean_born_charges_e": {"Al": 2.94, "B": 1.93, "Ba": 2.77, "N": -2.35, "O": -2.05, "Si": 3.2}}, "run_times": ["r²SCAN+rVV10 relaxation, perturbation theory with a field and Allen–Feldman sums in our DFT code (99 atoms): 359 s on 16 vCPUs (AMD EPYC)."]}